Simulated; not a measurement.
{"formula": "La2RhAgAu", "space_group": "P2_1/m", "property": "Bader charges", "method": {"name": "r²SCAN, with Bader's analysis of the density", "program": "our DFT code", "known_error": "In our tests on over 100 crystals, our DFT code's and VASP's mean charges of an element differed by 0.01 e in the median, and by about 0.3 e at most, in perchlorates, where our DFT code's match a calculation with all the electrons."}, "notes": ["A Bader charge is not an oxidation state: in a salt it's usually smaller, and in an alloy it also counts how the atoms share the space.", "Our own script averages the atoms' charges, and gives any maximum of the density on a bond between two like atoms of a non-metal or metalloid to those atoms.", "Electrons between the atoms, as in an electride, count as an atom's unless the density has a maximum there.", "The values leave out spin–orbit coupling."], "structure": {"cell": {"a": 7.708, "b": 4.213, "c": 8.126, "beta": 111.47}, "sites": [["La", "2e", 0.0222, 0.25, 0.2158], ["La", "2e", 0.6386, 0.25, 0.3735], ["Rh", "2e", 0.1081, 0.25, 0.6069], ["Ag", "2e", 0.3562, 0.25, 0.9555], ["Au", "2e", 0.6831, 0.25, 0.8081]], "relaxed_in": "r²SCAN", "starting_structure": "a calculated one from the Alexandria database"}, "values": {"mean_charges_e": {"La": 1.41, "Rh": -1.18, "Ag": -0.38, "Au": -1.25}, "mean_basin_volumes_Å3": {"La": 23.2, "Rh": 23.1, "Ag": 22.3, "Au": 30.9}}, "ground_state": {"method": "r²SCAN", "program": "our DFT code", "energy_above_hull_meV_per_atom": 33, "magnetic_order": "none"}, "run_times": {"this_property": ["Our DFT code, r²SCAN single point with Bader charges (10 atoms, 360 k-points): 21 s on 16 vCPUs (AMD EPYC)."]}}